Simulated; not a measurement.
{"formula": "Li3Mn2CrO6", "space_group": "C2/m", "property": "magnetic ground state among collinear orders", "method": {"name": "r²SCAN+U (U = 1.7 eV on Mn and 1 eV on Cr)", "program": "dft", "known_error": "On oxides and halides with a U in our tests, it told rightly whether a magnet has a net moment or is an antiferromagnet in 158 of 184, missed measured ordered moments by 0.3 μB on average, and gave an order to 10 of 11 that really have none. Its competing phases and elements may have used any of our builds. Put on one zero, their energies agreed within 0.13 meV per atom in nine of ten, but about one magnetic run in fifty ended in another state."}, "notes": ["The moments are spins alone, and a site's is that within a sphere whose radius is about 0.4 of its atom's shortest bond.", "A label such as O1 counts that element's sites, in the structure's order.", "In our tests on oxides, the gap in r²SCAN with a U missed measured ones by 0.5 eV on average, and was about as often too wide as too narrow."], "caution": "Some of these results are doubtful; see the notes after them.", "structure": {"cell": {"a": 12.454, "b": 3.001, "c": 5.956, "beta": 104.59}, "sites": [["Li", "2a", 0, 0, 0], ["Li", "4i", 0.3302, 0, 0.6602], ["Mn", "4i", 0.3305, 0, 0.1726], ["Cr", "2c", 0, 0, 0.5], ["O", "4i", 0.1625, 0, 0.5856], ["O", "4i", 0.1739, 0, 0.0781], ["O", "4i", 0.4904, 0, 0.2663]], "relaxed_in": "r²SCAN+U (U = 1.7 eV on Mn and 1 eV on Cr)", "starting_structure": "a calculated one from the Materials Project"}, "values": {"magnetic_order": "antiferromagnetic", "kind_of_order_is_decided_in_this_method": true, "net_moment_μB_per_formula_unit": 0.0, "site_moments_μB": {"Mn": [3.28, -3.28], "Cr": [2.39, -2.39], "O1": [0.05, -0.05], "O2": [0.07, -0.07]}, "list_of_orders": [{"order": "the ground state's order (spins opposed in all of the Mn–Mn pairs at 2.91 Å, all of the Cr–Mn pairs at 2.92 Å and half at 4.99 Å)", "energy_meV_per_magnetic_atom": -58}, {"order": "spins opposed in all of the Mn–Mn pairs at 2.91 Å, all of the Cr–Mn pairs at 2.92 Å and none at 4.99 Å", "energy_meV_per_magnetic_atom": -57}, {"order": "spins opposed in all of the Mn–Mn pairs at 2.91 Å, half of the Cr–Mn pairs at 2.92 Å and half at 4.99 Å", "energy_meV_per_magnetic_atom": -41}, {"order": "Cr opposed to Mn (spins opposed in none of the Mn–Mn pairs at 2.91 Å, all of the Cr–Mn pairs at 2.92 Å and all at 4.99 Å)", "energy_meV_per_magnetic_atom": -32}, {"order": "parallel spins", "energy_meV_per_magnetic_atom": 0}]}, "ground_state": {"method": "r²SCAN+U", "program": "dft", "energy_above_hull_meV_per_atom": 43}, "notes_on_the_results": {"notes": ["By their coarse meshes of k-points, the list's energies can be several meV off.", "Spins are opposed in all of the Mn–Mn pairs at 2.90 Å and in all of the Cr–Mn pairs at 2.90 Å. The spins form alternating (001) layers, 2.0 Å apart.", "This is the lowest state found from 13 collinear starts. The list's distances and energies, per Mn or Cr atom, are from rougher runs with fewer k-points, on the structure relaxed from parallel spins. With the two compared states relaxed and with the full k-points, this state lies 60 meV per Mn or Cr atom below parallel spins. The list leaves out further states, from −32 up.", "The electrons with a U may settle in several states, and this is the lowest that a search found in this cell."]}}